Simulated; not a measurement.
{"formula": "MoPd2Au2", "space_group": "P-3m1", "property": "plasma frequency and Fermi velocity", "method": {"name": "r²SCAN", "program": "The DFT code and BoltzTraP2 26.3.1", "known_error": "In our tests on 28 metals, its plasma frequencies missed the measured ones by 13% in the median and were mostly too high, most of all in the magnets Fe and FeSn, at 1.7 and 2.6 times the measured."}, "notes": ["BoltzTraP2 interpolated the bands from 312 irreducible k-points. The sums over the Fermi surface are at 300 K, without spin–orbit coupling. The plasma frequency is Drude's, unscreened. All electrons are taken to have one mean free path λ, which isn't calculated. Correlations that make electrons heavier are left out."], "structure": {"cell": {"a": 2.806, "c": 11.805}, "sites": [["Mo", "1a", 0, 0, 0], ["Pd", "2d", "1/3", "2/3", 0.1859], ["Au", "2d", "1/3", "2/3", 0.6096]], "relaxed_in": "r²SCAN", "starting_structure": "a calculated one from the Alexandria database"}, "values": {"plasma_frequency_eV": 6.57, "rms_fermi_velocity_1e5_m_per_s": 5.34, "resistivity_times_mean_free_path_1e-16_ohm_m2": 7.9, "lowest_plasma_frequency_eV": 4.69, "highest_plasma_frequency_eV": 7.33, "resistivity_times_mean_free_path_along_best_axis_1e-16_ohm_m2": 6.13, "resistivity_times_mean_free_path_along_worst_axis_1e-16_ohm_m2": 18.7}, "ground_state": {"method": "r²SCAN", "program": "dft", "energy_above_hull_meV_per_atom": 71, "magnetic_order": "none"}, "notes_on_the_results": {"notes": ["The plasma frequency is 7.33 eV in the ab plane and 4.69 along c, with a root mean square of 6.57. On their own k-mesh, these sums have 0.93 states per eV and atom at the Fermi level.", "The resistivity times λ is 6.13 × 10⁻¹⁶ Ω m² in the ab plane and 18.7 along c, with a harmonic mean of 7.90."]}, "run_times": {"this_property": ["r²SCAN single point with band energies, 3 runs (5 atoms, 784 k-points): from 21 s (bands at 101 k-points) to 39 s (bands at 320 k-points) on 4 vCPUs (Intel Xeon), summing to 86 s.", "BoltzTraP2, band interpolation and Boltzmann transport, 2 runs (5 atoms): 15 s (7 bands, 312 irreducible k-points) and 17 s (8 bands, 101 irreducible k-points) on 4 vCPUs (Intel Xeon).", "Together these used 7.9 vCPU-minutes."]}}